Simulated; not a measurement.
{"formula": "Li4CrVTe2O12", "space_group": "P1", "property": "orbital make-up of the electronic states", "method": {"name": "r²SCAN, with Löwdin's projections of the states", "program": "our DFT code", "known_error": "In our tests on 61 crystals, our DFT code and VASP agreed within 0.05 eV on a centre and 1 point on a share nine times in ten, but another choice of orbitals often changes a share by 10 to 60% of itself, and typically moves a centre by 0.1 eV, or by 0.3 for an early metal's d and 0.7 for a metal's p."}, "notes": ["Our DFT code projects the states on free atoms' orbitals, made orthogonal by Löwdin's method, and our own script averages over energy, so counts and shares are approximate.", "A shell's centre is the mean energy of the middle 80% of its filled states, over all its element's atoms, and its marks are the means around their 10% and 90% points. Its count includes its share of the bonds, so a formally empty shell has one too.", "What a shell has below the lowest energy that is counted, as in the 2s bands of N, O and F, is left out, so its count can be short.", "Energies are from the valence-band top, and states are counted down to −12 eV, or −17 for Te 5s. A shell may have gaps between its marks, so its centre is a mean and needn't be a level. Weight in a distant band can pull a mark far out, and the centre too.", "The shares of the highest filled and the lowest empty state are means over any states that are degenerate with them. Those within 0.3 eV can differ, since a flatter band nearby can outweigh that state.", "The rest of the states lies in shells that aren't named, such as most elements' outer s, or in no orbital, as between the atoms. Most metals' empty p shells aren't projected on, so their neighbours' counts and shares take in part of that weight.", "These states are calculated without spin–orbit coupling, which would split Te 5p.", "The remaining notes are on the crystal's structure and ground state.", "r²SCAN can choose the wrong magnetic order, or give one to a crystal that really has none."], "caution": "The crystal's structure or ground state is in some doubt; see the notes after the results.", "structure": {"cell": {"a": 5.018, "b": 5.294, "c": 7.309, "alpha": 94.05, "beta": 89.99, "gamma": 90.25}, "sites": [["Li", "1a", 0, 0, 0], ["Li", "1a", 0.0001, 0.0195, 0.5087], ["Li", "1a", 0.495, 0.4962, 0.517], ["Li", "1a", 0.5004, 0.5158, 0.9882], ["Cr", "1a", 0.4999, 0.0832, 0.7136], ["V", "1a", 0.0008, 0.5662, 0.2258], ["Te", "1a", 0.0062, 0.5882, 0.7229], ["Te", "1a", 0.4954, 0.0721, 0.2123], ["O", "1a", 0.1276, 0.609, 0.9688], ["O", "1a", 0.1717, 0.9111, 0.2695], ["O", "1a", 0.1897, 0.2909, 0.6396], ["O", "1a", 0.3004, 0.7774, 0.6369], ["O", "1a", 0.3043, 0.4123, 0.2694], ["O", "1a", 0.3738, 0.1165, 0.9708], ["O", "1a", 0.6258, 0.1111, 0.4533], ["O", "1a", 0.6827, 0.417, 0.762], ["O", "1a", 0.6956, 0.7841, 0.1362], ["O", "1a", 0.8074, 0.2949, 0.1453], ["O", "1a", 0.8299, 0.9072, 0.7607], ["O", "1a", 0.8762, 0.5978, 0.4478]], "relaxed_in": "r²SCAN", "starting_structure": "a calculated one from the Alexandria database"}, "values": {"filled_shells": {"Cr 3d": {"electrons_per_atom": 4.1, "centre_eV": -2.17, "lower_mark_eV": -5.7, "upper_mark_eV": -0.2}, "V 3d": {"electrons_per_atom": 2.9, "centre_eV": -5.23, "lower_mark_eV": -7.6, "upper_mark_eV": -2.8}, "Te 5s": {"electrons_per_atom": 0.7, "centre_eV": -10.81, "lower_mark_eV": -11.1, "upper_mark_eV": -8.5}, "Te 5p": {"electrons_per_atom": 1.2, "centre_eV": -6.88, "lower_mark_eV": -7.7, "upper_mark_eV": -4.4}, "O 2p": {"electrons_per_atom": 5.0, "centre_eV": -3.82, "lower_mark_eV": -7.0, "upper_mark_eV": -2.0}}, "shares_within_0.3_eV_of_the_valence_band_top_percent": {"Cr 3d": 60, "O 2p": 34, "V 3d": 2, "Te 5p": 1, "the rest": 4}, "shares_within_0.3_eV_of_the_conduction_band_bottom_percent": {"V 3d": 64, "O 2p": 25, "Te 5s": 3, "Cr 3d": 2, "Te 5p": 1, "the rest": 4}, "shares_of_the_highest_filled_state_percent": {"Cr 3d": 54, "O 2p": 40, "V 3d": 1, "Te 5s": 1, "the rest": 3}, "shares_of_the_lowest_empty_state_percent": {"V 3d": 53, "O 2p": 26, "Te 5s": 7, "Cr 3d": 6, "Te 5p": 1, "the rest": 6}, "other_spins_edge_below_the_valence_band_top_eV": 1.5, "other_spins_edge_above_the_conduction_band_bottom_eV": 0.0, "top_and_bottom_have_opposite_spins": false}, "ground_state": {"method": "r²SCAN", "program": "our DFT code", "energy_above_hull_meV_per_atom": 56, "magnetic_order": "ferromagnetic", "kind_of_order_is_decided_in_this_method": false}, "notes_on_the_results": {"notes": ["The remaining notes are on the crystal's structure and ground state.", "The magnetic order is undecided, since the lowest states are too close to rank with confidence.", "Without a U, the gap in r²SCAN of a compound with moments on an open d shell can be several times too narrow."]}, "run_times": {"this_property": ["Our DFT code, r²SCAN single point with density of states (20 atoms, 144 k-points, 968-point k-mesh for the density of states, spin-polarised): 7.2 min on 16 vCPUs (Intel Xeon)."]}}